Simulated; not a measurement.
{"formula": "CoMn2RuN4", "space_group": "P1", "property": "magnetic ground state among collinear orders", "method": {"name": "r²SCAN", "program": "dft", "known_error": "On metals of V to Ni other than oxides and halides in our tests, it told rightly whether a magnet has a net moment or is an antiferromagnet in 82 of 96, made strong magnets' net moments 14% too large on average, and gave moments to 13 of 22 that have no magnetic order. Its competing phases and elements may have used any of our builds. Put on one zero, their energies agreed within 0.13 meV per atom in nine of ten, but about one magnetic run in fifty ended in another state."}, "notes": ["The moments are spins alone, and a site's is that within a sphere whose radius is about 0.4 of its atom's shortest bond.", "A label such as Mn1 counts that element's sites, in the structure's order.", "Plain r²SCAN's moments in the antiferromagnetic metals that we tested were about right where the measured ones are large, but 1 to 2 μB too high where those are about 2 μB or less. Plain r²SCAN also gives moments, small or large, to many metals that have no magnetic order.", "r²SCAN puts the magnetic metals Cr, Fe and Co too low in energy beside many of their compounds, so this crystal's energy above the hull may be too high."], "caution": "Some of these results are doubtful; see the notes after them.", "structure": {"cell": {"a": 4.302, "b": 4.475, "c": 5.344, "alpha": 114.45, "beta": 113.18, "gamma": 90.14}, "sites": [["Co", "1a", 0, 0, 0], ["Mn", "1a", 0.5708, 0.5011, 0.0175], ["Mn", "1a", 0.7928, 0.2749, 0.5154], ["Ru", "1a", 0.2738, 0.7194, 0.5073], ["N", "1a", 0.1744, 0.6294, 0.795], ["N", "1a", 0.4001, 0.3547, 0.2402], ["N", "1a", 0.6474, 0.1204, 0.7364], ["N", "1a", 0.9131, 0.8955, 0.276]], "relaxed_in": "r²SCAN", "starting_structure": "a calculated one from the Open Quantum Materials Database"}, "values": {"magnetic_order": "antiferromagnetic", "kind_of_order_is_decided_in_this_method": true, "net_moment_μB_per_formula_unit": 0.0, "site_moments_μB": {"Co": [1.59, -1.59], "Mn1": [2.5, -2.5], "Mn2": [2.34, -2.34], "Ru": [0.06, -0.06], "N1": [0.03, -0.03], "N4": [0.15, -0.15], "N3": [0.12, -0.12], "N2": [0.11, -0.11]}, "list_of_orders": [{"order": "Co opposed to Mn (spins opposed in none of the Mn–Mn pairs at 3.10 Å, all of the Co–Mn pairs at 3.10 Å and all at 4.36 Å)", "energy_meV_per_magnetic_atom": 0}, {"order": "spins opposed in all of the Mn–Mn pairs at 3.10 Å, half of the Co–Mn pairs at 3.10 Å and none at 4.36 Å", "energy_meV_per_magnetic_atom": 8.9}, {"order": "the ground state's order (spins opposed in 1/4 of the Mn–Mn pairs at 3.10 Å, 5/8 of the Co–Mn pairs at 3.10 Å and half at 4.36 Å)", "energy_meV_per_magnetic_atom": 12.4}]}, "ground_state": {"method": "r²SCAN", "program": "dft", "energy_above_hull_meV_per_atom": 156}, "notes_on_the_results": {"notes": ["By their coarse meshes of k-points, the list's energies can be several meV off.", "The crystal's relaxation began in space group I-4 with 8 atoms in the primitive cell, and didn't keep that symmetry.", "Spins are opposed in all of the Co–Mn1 pairs at 2.90 Å and in all at 2.95 Å.", "This is the lowest state found from 18 collinear starts. The list's distances and energies, per Co or Mn atom, are from rougher runs with fewer k-points, on the structure relaxed from parallel spins. With the two compared states relaxed and with the full k-points, this state lies 25 meV per Co or Mn atom below the state that parallel spins led to. The order that is lowest in the list ends 25 meV per Co or Mn atom above this one. Some spins of a parallel start turned over by themselves, so there is no relaxed parallel state to compare with. The list leaves out further states, from +24 up.", "This order ends lower than in the list, after a relaxation that strains the crystal by up to 2.3% and shifts atoms by up to 0.16 Å."]}}